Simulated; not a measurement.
{"formula": "PdIr3Se8", "space_group": "C2/m", "property": "electric field gradients and quadrupole couplings", "method": {"name": "r²SCAN+rVV10", "program": "dft", "known_error": "These runs use's own PAW data, which differ from the ground state's."}, "notes": ["The gradients are for atoms at rest. Vzz is the tensor's principal value of largest size. A coupling is the size of eQVzz/h, for the isotope's tabulated quadrupole moment Q (Stone, IAEA, INDC(NDS)-0833, 2021). A site's number counts its element's sites in the structure's order.", "Spin–orbit coupling is left out, which can move the gradients at and beside Ir. In our tests it moved some heavy elements' by next to nothing, and Bi's in Bi₂Se₃ by over half."], "caution": "Some of these results are doubtful; see the notes after them.", "values": {"sites": {"Pd": {"Vzz_1e21_V_per_m2": null}, "Ir1": {"Vzz_1e21_V_per_m2": 8.39, "asymmetry": 0.25, "Vzz_axis": "at 61° to its shortest bond (to Se)", "isotope": "191Ir", "quadrupole_coupling_size_MHz": 165, "highest_NQR_line_MHz": 83.6}, "Ir2": {"Vzz_1e21_V_per_m2": 8.53, "asymmetry": 0.25, "Vzz_axis": "at 66° to its shortest bond (to Se)", "isotope": "191Ir", "quadrupole_coupling_size_MHz": 168, "highest_NQR_line_MHz": 85.1}, "Se1": {"Vzz_1e21_V_per_m2": 10.1, "asymmetry": 0.19}, "Se2": {"Vzz_1e21_V_per_m2": 2.24, "asymmetry": 0.09}, "Se3": {"Vzz_1e21_V_per_m2": 9.09, "asymmetry": 0.36}}}, "structure": {"cell": {"a": 10.093, "b": 7.388, "c": 8.125, "beta": 128.06}, "sites": [["Pd", "2a", 0, 0, 0], ["Ir", "2b", 0, 0.5, 0], ["Ir", "4f", 0.25, 0.25, 0.5], ["Se", "4i", 0.0414, 0, 0.3414], ["Se", "4i", 0.4594, 0, 0.6644], ["Se", "8j", 0.2114, 0.2536, 0.1684]], "relaxed_in": "r²SCAN+rVV10", "starting_structure": "a calculated one from the Alexandria database"}, "ground_state": {"method": "r²SCAN+rVV10", "program": "dft", "energy_above_hull_meV_per_atom": 49, "magnetic_order": "none"}, "notes_on_the_results": {"notes": ["In 10²¹ V/m², Vzz comes out as +1.8 (asymmetry 0.37) at Pd. That isn't given as a value, since it's what is left of large parts that cancel, on which our codes have disagreed.", "By Löwdin's projections in the DFT code, Ir1's d orbitals hold 7.89 electrons, and dxy + dx²−y² − (dxz + dyz)/2 − dz² is 0.00, with z along the axis of Vzz; Ir2's d orbitals hold 7.88 electrons, and dxy + dx²−y² − (dxz + dyz)/2 − dz² is 0.00, with z along the axis of Vzz. These counts move charge from anions to cations, so they compare only between sites with like neighbours, and to about 0.03 electron. A positive imbalance makes Vzz more positive, but uneven p orbitals, which aren't counted, often outweigh it.", "The gradient at Ir1 and Ir2 is less sure than the known error says.", "At Se1, Se2 and Se3, a coarser mesh of k-points may change the gradient by up to a quarter, or by 0.04 × 10²¹ V/m² where it is small."]}, "run_times": {"this_property": ["r²SCAN+rVV10 single point with electric field gradients (12 atoms, 800 k-points): 24 s on 16 vCPUs (Intel Xeon).", "r²SCAN+rVV10 single point with electric field gradients on a coarser k-mesh as a check (12 atoms, 384 k-points): 2.8 min on 4 vCPUs (Intel Xeon).", "r²SCAN+rVV10 single point (12 atoms, 384 k-points): 31 s on 16 vCPUs (AMD EPYC).", "Together these used 26 vCPU-minutes."]}}